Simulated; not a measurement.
{"formula": "Sr6Al7O16", "space_group": "I-43d", "property": "surface energy and work function", "of": {"face": "(1 1 0)", "terminations": ["half a plane of O, with Sr at 0.36 Å, AlO at 0.50 Å, SrO2 at 0.67 Å, O at 0.90 Å, Al at 1.33 Å, Al2O4 at 1.61 Å, Al at 1.89 Å, O at 2.32 Å, SrO2 at 2.54 Å, AlO at 2.72 Å, Sr at 2.86 Å, 2 O at 3.25 Å, Sr2Al at 3.79 Å, 2 O at 4.33 Å, Sr at 4.72 Å, AlO at 4.86 Å, SrO2 at 5.04 Å, O at 5.26 Å, Al at 5.69 Å, Al2O4 at 5.97 Å, Al at 6.25 Å, O at 6.68 Å, SrO2 at 6.91 Å, AlO at 7.08 Å, Sr at 7.22 Å, 2 O at 7.62 Å and Sr2Al at 8.16 Å beneath it as cut", "half a plane of O, with Sr2Al at 0.50 Å, 2 O at 1.05 Å, Sr at 1.44 Å, AlO at 1.58 Å, SrO2 at 1.76 Å, O at 1.98 Å, Al at 2.41 Å, Al2O4 at 2.69 Å, Al at 2.97 Å, O at 3.40 Å, SrO2 at 3.62 Å, AlO at 3.80 Å, Sr at 3.94 Å, 2 O at 4.33 Å, Sr2Al at 4.87 Å, 2 O at 5.41 Å and Sr at 5.80 Å beneath it as cut"]}, "method": {"name": "r²SCAN on a slab", "program": "dft", "known_error": "In our r²SCAN tests, work functions were 0.2 eV too low on average and up to 0.7 (37 faces of 16 crystals), and five elements' mean surface energies within 21% of measurement; compounds' are untested."}, "notes": ["The surface stress is rough: in our test on one face of a metal, it went from 0.8 to 1.9 N/m with the mesh and the thickness.", "The cut leaves half of one plane on each side, and a face that ends in a whole plane can have very different values.", "The cut breaks 9.3 Sr–O (2.48 to 2.62 Å) and 3.7 Al–O (1.76 to 1.78 Å) bonds per nm², for the two new faces together.", "The slab's two sides differ, so its energy and stress are their means, and any pair of numbers is in the order of the terminations.", "The slab is bare and stoichiometric. A learned potential (PET-OMat) chose its cut and starting positions, from which r²SCAN relaxed it, with its middle held. A reconstruction may have been missed, and no other thickness was tried."], "values": {"mean_surface_energy_J_per_m2": 1.18, "work_function_eV": [2.51, 2.73], "mean_tensile_surface_stress_averaged_over_directions_N_per_m": 0.6, "outer_atoms_move_out_from_slab_middle_A": [{"O": -0.08}, {"O": -0.2}]}, "structure": {"cell": {"a": 12.351}, "sites": [["Sr", "24d", 0.1068, 0, 0.25], ["Al", "12a", 0.375, 0, 0.25], ["Al", "16c", 0.2339, 0.2339, 0.2339], ["O", "16c", 0.0646, 0.0646, 0.0646], ["O", "48e", 0.0366, 0.0447, 0.6473]], "relaxed_in": "r²SCAN", "starting_structure": "a guess, made by putting other elements into another crystal's structure, and relaxing or resizing it with learned potentials", "slab": {"atoms": 116, "thickness_A": 17.5, "surface_cell": {"a": 10.7, "b": 10.7, "gamma": 109.5}}}, "ground_state": {"method": "r²SCAN", "program": "dft", "energy_above_hull_meV_per_atom": 0, "magnetic_order": "none"}, "notes_on_the_results": {"notes": ["Another cut of this face gives 1.2 J/m², as the mean of its two sides.", "Another cut of this face gives 1.27 J/m².", "The remaining notes are on the crystal's structure and ground state.", "The ground state's Fermi level lies about 0.9 eV above a gap of about 3.8 eV, with 2 electrons between them for every 58 atoms."]}, "run_times": {"this_property": ["The learned potential PET-OMat, first guess at the structure, which DFT may not use (58 atoms): 11 s on 4 vCPUs (AMD EPYC).", "The learned potential PET-OMat, screening and relaxations of candidate slabs, 6 runs: from 8 s (at most 112 atoms) to 20 min (at most 200 atoms, 5 faces) on 16 vCPUs, summing to 28 min.", "r²SCAN relaxation in a fixed cell, 6 runs (cell with vacuum): from 2.4 min (116 atoms, 9 k-points, 8 steps) to 22 min (174 atoms, 12 k-points, 10 steps) on 16 vCPUs (Intel Xeon), summing to 64 min.", "r²SCAN single point, 9 runs: from 3.1 min (116 atoms, 25 k-points, cell with vacuum) to 25 min (174 atoms, 24 k-points, cell with vacuum) on 16 vCPUs, summing to 76 min.", "r²SCAN single point with band energies (116 atoms, 36 k-points, bands at 14 k-points, cell with vacuum): 12 min on 16 vCPUs (Intel Xeon).", "Together these used 48 vCPU-hours.", "These runs were for 6 cuts of its faces together."]}}